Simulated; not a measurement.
{"material": "perovskite SrTiO₃ with 4 Sn for Ti in 8 formula units, with its cations in a quasi-random order, stress-free", "wanted": "its permittivity, soft modes and gap, as a capacitor's dielectric", "series": ["perovskite SrTiO₃ with 4 M for Ti in 8 formula units, with its cations in a quasi-random order, stress-free: M changes", "perovskite SrTiO₃ with n times 1 Sn for Ti, with its cations in a quasi-random order, stress-free: the share changes", "perovskite ATiO₃ with 4 Sn for Ti in 8 formula units, with its cations in a quasi-random order, stress-free: A changes", "perovskite SrMO₃ with 4 Sn for M in 8 formula units, with its cations in a quasi-random order, stress-free: M changes"], "method": "Plane-wave PAW DFT in VASP 6.6.1 (a patched build, r10), at 0 K and without spin, in a neutral periodic cell, Sr₈Ti₄Sn₄O₂₄. It has a cutoff of 600 eV, mostly the GW potentials, a correction for Pulay stress, and 8 k-points, moved a quarter of a step off Γ. Its cations' order is the one in that cell whose pair correlations are nearest to a random alloy's. The learned potential PET-MAD searched for distortions from 34 shaken starts, and PBEsol relaxed its lowest minimum. As the cell repeats, its added Sn atoms form an endless network of sites under 4 Å apart. Each functional relaxed the atoms and the lattice itself, and went on downhill wherever a vibration at Γ was unstable, alone or with a strain, whose stiffness was taken from the learned potential. So only distortions with this cell's period were tried. Force constants are by central differences: along all 117 directions in PBEsol, and along the soft and polar ones (28 in r²SCAN+rVV10 and 23 in the LDA) in the others, with PBEsol's between the rest. Optical permittivities and Born charges are by perturbation theory, which VASP doesn't have for meta-GGAs. So each permittivity that is labelled r²SCAN+rVV10 has that functional's structure and forces, but PBEsol's optical part and Born charges on that structure. For fields of 1 MV/cm, the atoms are relaxed at fixed strain under the field's forces on their zero-field Born charges, with the symmetry that the field leaves. Gaps are on a finer mesh through Γ. A hybrid's is for the r²SCAN+rVV10 structure, as PBEsol's gap there plus the hybrid's change from it on a coarse mesh. The dielectric-dependent hybrid is PBE0 with its share of exact exchange set to 1 over PBEsol's mean optical permittivity there.", "definitions": "Permittivities are relative and at fixed strain, for one domain with classical ions at 0 K, and have no part from moving walls, hopping defects or carriers. a, b and c are the conventional axes of the ideal perovskite structure, as this cell deforms them. Where it shears them, values along a, b and c are along the three perpendicular directions that lie nearest to them. A mean is a third of the trace. A numerical range is for every force constant being 0.1 eV/Å² stiffer or softer, and a permittivity is given as over a value where a direction that carries a dipole is too flat to resolve. The permittivity between two fields is the change in electric displacement over the change in field, each applied to the relaxed cell. An axis's soft mode is the lowest transverse vibration that gives at least a tenth of the ions' permittivity along it, or else the one that gives most. Where several give about a tenth, a slight change in the forces can change which that is. A negative frequency is an imaginary one. A polar distortion is one that allows a polarisation which the ions on their ideal sites wouldn't, and may be only a dopant's off-centring. Shifts are from the nearest ideal sites, less the anions' mean shift. Their polarisation has no part from the electrons, and includes that of the atoms that move around a dopant or vacancy, which isn't ferroelectricity. Space groups hold within 0.012 Å, and coordinations are Hoppe's effective ones. A cell's framework is the bonds of the cations on Ti's sites, up to 1.3 times each one's mean length. The cell counts as its phase while it keeps most of the ideal framework's bonds, gains few others, and keeps roughly its shape, so it may be tilted, distorted, or rebuilt around a dopant.", "known_errors": ["Against measurements, where the first method is judged by marks that were set beforehand. In these checks alone, a cell with any polar distortion counts as having a 1/ε of 0, since none of the measured crystals is ferroelectric.", "1/ε of titanates and KTaO₃ at room temperature, in r²SCAN+rVV10, PBEsol and the LDA: 5 values are off by a mean 46%, 61% and 32%, or with signs −43%, −61% and −12% (mark 20%). That misses. Scored again afterwards, with each polar cell's own permittivity: 5 values are off by a mean 36%, 42% and 32%, or with signs −33%, −41% and −12%.", "1/ε of rutile, titanates and BaZrO₃ under 50 K, in r²SCAN+rVV10, PBEsol and the LDA: 6 values are off by a mean 32%, 49% and 31%, or with signs −27%, −49% and −2.7% (mark 20%). That misses.", "1/ε between undoped oxides or their axes, in r²SCAN+rVV10, PBEsol and the LDA: 20 changes are off by 23%, 24% and 26% of their mean size (mark 50%); the sign is right in 20, 20 and 20 of 20 (mark 80%). That passes. Scored again afterwards, with each polar cell's own permittivity: 20 changes are off by 24%, 26% and 26% of their mean size; the sign is right in 20, 19 and 20 of 20.", "1/ε with doping or alloying, in rutile, perovskites and MgO, where Al in rutile has only a sign, in r²SCAN+rVV10, PBEsol and the LDA: 7 changes are off by 132%, 122% and 136% of their mean size (mark 50%); the sign is right in 8, 5 and 7 of 10 (mark 80%). That misses. Scored again afterwards, with each polar cell's own permittivity: 7 changes are off by 62%, 72% and 63% of their mean size; the sign is right in 8, 6 and 7 of 10.", "Whether a crystal, alloy or strained film is ferroelectric when cold, in r²SCAN+rVV10, PBEsol and the LDA: it's right in 17, 15 and 17 of 19 (mark 80%). That passes.", "SrTiO₃'s permittivity between ±1 MV/cm at room temperature, from a fit that is probably extrapolated, and which of two directions in rutile a field lowers more, in r²SCAN+rVV10, PBEsol and the LDA: 1 value is off by 39%, 54% and 17%, or with signs 39%, 54% and 17% (mark 30%); the sign is right in 1, 1 and 1 of 1 (mark 100%). That misses.", "Undoped oxides' soft modes at room temperature, in r²SCAN+rVV10, PBEsol and the LDA: 11 values are off by a mean 17%, 27% and 15%, or with signs −14%, −27% and −9% (mark 15%). That misses.", "Undoped oxides' lattice constants at room temperature, in r²SCAN+rVV10, PBEsol and the LDA: 12 values are off by a mean 0.2%, 0.3% and 1.2%, or with signs −0.2%, −0.3% and −1.2% (mark 0.5%). That passes.", "Undoped oxides' optical permittivity, which for the first method is PBEsol's on its structure, in r²SCAN+rVV10, PBEsol and the LDA: 7 values are off by a mean 15%, 16% and 15%, or with signs 15%, 16% and 15% (mark 10%). That misses.", "Undoped oxides' gaps, mostly optical ones, in HSE06, the dielectric-dependent hybrid, r²SCAN+rVV10, PBEsol and the LDA: 18 values are off by a mean 8%, 6%, 29%, 42% and 40%, or with signs −2.6%, 3.0%, −29%, −42% and −40% (mark 10%); 11 changes are off by 38%, 20%, 38%, 48% and 43% of their mean size (mark 50%); the sign is right in 10, 11, 10, 9 and 10 of 11 (mark 80%). That passes.", "Undoped SrTiO₃ is slightly ferroelectric here in r²SCAN+rVV10 and PBEsol, but not in the LDA, so a change that undoes this can raise its permittivity. The real crystal isn't polar even when cold, because of its ions' quantum motion, which is left out here.", "A ferroelectric cell's permittivity is that of one frozen domain. So a dopant or strain that makes it more polar can lower it here, and yet raise it at room temperature, by bringing the Curie point nearer. No such permittivity has a check against measurements.", "A finer k-mesh moved a soft mode's force constant by up to 0.1 eV/Å² in rutile, anatase and SrTiO₃, which is about 3% of a permittivity of 100, and 30% of one of 1,000. Equivalent axes can differ by as much. Four cases were repeated whole on finer meshes, which moved their gaps by under 1%.", "In the first 63 repeats in Quantum ESPRESSO, with other potentials, PBEsol's 1/ε differed by a median 3%. Soft crystals differed more: KTaO₃'s permittivity was about 330 here and 2,500 there, and BaO's 109 and 75.", "A doped cell is one arrangement, and not an average over them. So the arrangement, and the cell's shape, can decide the sign of a change, and of a trend with the share.", "The learned potential slightly favours polar forms. Of the first 135 cells that were searched again from another seed, two ended lower, by 1 and 4 meV per formula unit. "], "doubts": ["Some of these results are doubtful; see the notes after them."], "static_permittivity_along_a_b_c": {"r²SCAN+rVV10": [35.9, 35.9, 136], "PBEsol": [37.6, 37.6, 70.8], "LDA": [44.2, 44.2, 113]}, "mean_static_permittivity": {"r²SCAN+rVV10": 69.3, "PBEsol": 48.7, "LDA": 67.1}, "principal_static_permittivities": {"r²SCAN+rVV10": [31.8, 39.3, 137], "PBEsol": [33.0, 41.4, 71.6], "LDA": [38.7, 49.7, 113]}, "optical_permittivity_along_a_b_c": {"PBEsol on the r²SCAN+rVV10 structure": [5.0, 5.0, 5.03], "PBEsol": [4.98, 4.98, 5.02], "LDA": [5.0, 5.01, 5.02]}, "along c (the most polarisable axis in PBEsol)": {"static_permittivity's_numerical_range": {"r²SCAN+rVV10": [116, "no upper bound"], "PBEsol": [66.8, 75.5], "LDA": [102, 127]}, "permittivity_between_fields_of_±1_MV_per_cm": {"r²SCAN+rVV10": 80.1, "PBEsol": 91.1, "LDA": 70.5}, "polarisation_gained_in_each_field_uC_per_cm2": {"r²SCAN+rVV10": [5.03, 8.97], "PBEsol": [11.61, 4.35], "LDA": [5.29, 7.01]}, "energy_stored_in_each_field_J_per_cm3": {"r²SCAN+rVV10": [2.09, 2.39], "PBEsol": [3.63, 2.01], "LDA": [2.22, 2.76]}}, "soft_mode_along_a_b_c_per_cm": {"r²SCAN+rVV10": [233, 233, 35], "PBEsol": [84, 84, 84], "LDA": [214, 218, 65]}, "its_share_of_the_ions'_permittivity": {"r²SCAN+rVV10": [0.1, 0.1, 0.15], "PBEsol": [0.08, 0.08, 0.36], "LDA": [0.18, 0.24, 0.15]}, "the_cell's_lowest_and_highest_optical_vibration_per_cm": {"PBEsol": [22, 782]}, "gap_eV": {"r²SCAN+rVV10": 3.13, "PBEsol": 2.76, "LDA": 2.76, "HSE06": 4.33, "dielectric-dependent hybrid": 4.61}, "dielectric-dependent_hybrid's_share_of_exact_exchange": 0.2, "space_group": {"r²SCAN+rVV10": "Cc, with a polar distortion", "PBEsol": "Cc, with a polar distortion", "LDA": "P1, with a polar distortion"}, "a_b_c_A": {"r²SCAN+rVV10": [3.982, 3.982, 3.945], "PBEsol": [3.977, 3.977, 3.956], "LDA": [3.941, 3.942, 3.909]}, "angles_deg": {"r²SCAN+rVV10": [90.0, 90.0, 89.7], "PBEsol": [89.8, 90.2, 89.7], "LDA": [90.0, 90.0, 89.7]}, "volume_per_formula_unit_A3": {"r²SCAN+rVV10": 62.54, "PBEsol": 62.57, "LDA": 60.73}, "mean_polar_shift_of_Ti_along_a_b_c_A": {"r²SCAN+rVV10": [-0.05, 0.05, 0.015], "PBEsol": [-0.058, 0.058, -0.031], "LDA": [-0.041, 0.04, 0.008]}, "polarisation_of_the_ions'_shifts_by_formal_charges_uC_per_cm2": {"r²SCAN+rVV10": 6.0, "PBEsol": 7.9, "LDA": 4.9}, "mean_angle_at_the_anions_that_join_octahedra_deg": {"r²SCAN+rVV10": 165.6, "PBEsol": 163.3, "LDA": 163.1}, "saddles_that_it_left": {"LDA": ["Cc, with a vibration of 25i per cm, for a gain of 0.39 meV per formula unit"]}, "what_explains_them_in_r²SCAN+rVV10": {"by_element": {"Sr": {"mean_bond_A": 2.725, "shortest_bond_A": 2.477, "coordination": 10.1, "largest_shift_A": 0.13, "mean_PBEsol_born_charge_along_a_b_c_e": [2.58, 2.58, 2.49]}, "Ti": {"mean_bond_A": 1.954, "shortest_bond_A": 1.869, "coordination": 5.8, "largest_shift_A": 0.09, "mean_PBEsol_born_charge_along_a_b_c_e": [6.1, 6.1, 6.35]}, "Sn": {"mean_bond_A": 2.04, "shortest_bond_A": 2.017, "coordination": 6.0, "largest_shift_A": 0.02, "mean_PBEsol_born_charge_along_a_b_c_e": [4.67, 4.67, 4.62]}, "O": {"largest_shift_A": 0.48, "mean_PBEsol_born_charge_along_a_b_c_e": [-2.65, -2.65, -2.66]}}, "framework's_bonds": {"ideal": 48, "lost": 0, "new": 0}, "valence_edge": {"over_the_mean_potential_at_the_oxygen_cores_eV": 121.99, "elements'_shares": {"O": 0.97}}, "conduction_edge": {"over_the_mean_potential_at_the_oxygen_cores_eV": 125.13, "elements'_shares": {"Ti": 0.88, "O": 0.09}}}, "changes": {"from": "perovskite SrTiO₃, stress-free", "1000 over the mean static permittivity": {"r²SCAN+rVV10": 12.9, "PBEsol": 17.4, "LDA": 13.4, "methods_agree_on_the_sign": "yes"}, "the permittivity between fields of ±1 MV/cm along the most polarisable axis": {"r²SCAN+rVV10": -158.9, "PBEsol": -175.9, "LDA": -124.5, "methods_agree_on_the_sign": "yes"}, "the gap, in eV": {"r²SCAN+rVV10": 0.75, "PBEsol": 0.64, "LDA": 0.78, "HSE06": 0.84, "dielectric-dependent hybrid": 1.19, "methods_agree_on_the_sign": "yes"}}, "r²SCAN+rVV10_structure": {"cell_A": [[7.963, 0.02, -0.002], [0.02, 7.963, 0.002], [-0.002, 0.002, 7.889]], "fractional_positions": {"Sr": "0.0107 0.0124 0.0013; 0.0054 0.0089 0.5008; 0.0020 0.4965 0.9999; 0.0035 0.4980 0.4999; 0.4941 0.0057 0.9995; 0.4943 0.0059 0.4995; 0.4911 0.4946 0.0008; 0.4876 0.4893 0.5013", "Ti": "0.2406 0.2501 0.2527; 0.2499 0.2594 0.7527; 0.2494 0.7602 0.7505; 0.7398 0.2506 0.2505", "Sn": "0.2507 0.7500 0.2499; 0.7500 0.2493 0.7499; 0.7504 0.7504 0.2501; 0.7496 0.7496 0.7501", "O": "0.2622 0.2586 0.9985; 0.0063 0.2479 0.2387; 0.2549 0.0067 0.2370; 0.2414 0.2378 0.4985; 0.0073 0.2492 0.7613; 0.2469 0.9966 0.7603; 0.2116 0.7366 0.9939; 0.0015 0.7516 0.2957; 0.2508 0.4927 0.2613; 0.2894 0.7586 0.5060; 0.0073 0.7446 0.7115; 0.2521 0.4937 0.7387; 0.7414 0.2106 0.0060; 0.5034 0.2531 0.2603; 0.7486 0.0075 0.2889; 0.7634 0.2884 0.4939; 0.4933 0.2451 0.7370; 0.7504 0.9999 0.7038; 0.7932 0.7911 0.9999; 0.5001 0.7496 0.2038; 0.7554 0.4927 0.2115; 0.7089 0.7068 0.4999; 0.4925 0.7514 0.7889; 0.7484 0.4985 0.7957"}}, "notes_on_the_results": {"doubts": ["In r²SCAN+rVV10 a vibration that carries a dipole is so soft that the static permittivity along c (the most polarisable axis in PBEsol) is uncertain by more than 20%.", "In r²SCAN+rVV10 and PBEsol a field of 1 MV/cm seems to switch the cell to another polarisation or form, which may even lie slightly lower, so the permittivity between the fields includes that jump, and may not be reversible.", "In r²SCAN+rVV10, PBEsol and the LDA the cell is polar, so its permittivity may be a frozen ferroelectric's, and far from that at room temperature.", "In PBEsol a vibration is so flat that the space group, and the directions of any tilts or polarisation, aren't settled."]}, "run_times": ["a search with the learned potential PET-MAD, 3 runs (20 to 40 atoms): 63 to 245 s each on 16 vCPUs (AMD EPYC, Intel Xeon).", "PBEsol relaxation in VASP, 2 runs (40 atoms): 389 to 503 s each on 32 vCPUs (AMD EPYC, Intel Xeon).", "PBEsol forces on displaced atoms in VASP, 7 runs (40 atoms): 2,037 to 3,468 s each on 32 vCPUs (AMD EPYC).", "r²SCAN+rVV10 relaxation in VASP, 5 runs (40 atoms): 1,018 to 1,819 s each on 32 vCPUs (AMD EPYC, Intel Xeon).", "PBEsol permittivity and Born charges by perturbation theory in VASP, 2 runs (40 atoms): 2,356 to 4,428 s each on 32 vCPUs (AMD EPYC, Intel Xeon).", "r²SCAN+rVV10 forces on displaced atoms in VASP, 9 runs (40 atoms): 750 to 1,573 s each on 32 vCPUs (AMD EPYC, Intel Xeon).", "r²SCAN+rVV10 relaxation under constant forces in VASP, 5 runs (40 atoms): 915 to 1,719 s each on 32 vCPUs (AMD EPYC, Intel Xeon).", "r²SCAN+rVV10 levels on a fine mesh in VASP (40 atoms): 842 s on 32 vCPUs (Intel Xeon).", "PBEsol relaxation under constant forces in VASP, 3 runs (40 atoms): 196 to 1,278 s each on 32 vCPUs (AMD EPYC, Intel Xeon).", "PBEsol levels on a fine mesh in VASP, 2 runs (40 atoms): 472 to 929 s each on 32 vCPUs (AMD EPYC, Intel Xeon).", "LDA relaxation in VASP, 3 runs (40 atoms): 592 to 1,247 s each on 32 vCPUs (AMD EPYC, Intel Xeon).", "LDA forces on displaced atoms in VASP, 8 runs (40 atoms): 826 to 1,646 s each on 32 vCPUs (AMD EPYC, Intel Xeon).", "LDA permittivity and Born charges by perturbation theory in VASP (40 atoms): 2,283 s on 32 vCPUs (AMD EPYC).", "LDA relaxation under constant forces in VASP, 2 runs (40 atoms): 517 to 703 s each on 32 vCPUs (AMD EPYC).", "LDA levels on a fine mesh in VASP (40 atoms): 374 s on 32 vCPUs (Intel Xeon).", "HSE06 single point in VASP, 3 runs (20 to 40 atoms): 371 to 1,358 s each on 32 vCPUs (AMD EPYC, Intel Xeon).", "dielectric-dependent hybrid single point in VASP (40 atoms): 860 s on 32 vCPUs (AMD EPYC).", "PBEsol relaxation in VASP, 4 runs (20 atoms): 125 to 316 s each on 16 vCPUs (AMD EPYC, Intel Xeon).", "PBEsol forces on displaced atoms in VASP, 4 runs (20 atoms): 845 to 1,289 s each on 16 vCPUs (AMD EPYC).", "r²SCAN+rVV10 relaxation in VASP, 3 runs (20 atoms): 293 to 1,237 s each on 16 vCPUs (AMD EPYC).", "PBEsol permittivity and Born charges by perturbation theory in VASP, 2 runs (20 atoms): 1,308 to 2,349 s each on 16 vCPUs (AMD EPYC).", "r²SCAN+rVV10 forces on displaced atoms in VASP, 6 runs (20 atoms): 593 to 982 s each on 16 vCPUs (AMD EPYC).", "LDA relaxation in VASP, 2 runs (20 atoms): 261 to 856 s each on 16 vCPUs (AMD EPYC).", "LDA forces on displaced atoms in VASP, 4 runs (20 atoms): 135 to 669 s each on 16 vCPUs (AMD EPYC).", "PBEsol levels on a fine mesh in VASP, 2 runs (20 atoms): 176 to 277 s each on 16 vCPUs (AMD EPYC)."]}